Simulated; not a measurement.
{"formula": "RbLaO2", "space_group": "P6_3/mmc", "property": "Bader charges", "method": {"name": "r²SCAN, with Bader's analysis of the density", "program": "our DFT code", "known_error": "In our tests on over 100 crystals, our DFT code's and VASP's mean charges of an element differed by 0.01 e in the median, and by about 0.3 e at most, in perchlorates, where our DFT code's match a calculation with all the electrons."}, "notes": ["A Bader charge is not an oxidation state: in a salt it's usually smaller, and in an alloy it also counts how the atoms share the space.", "Our own script averages the atoms' charges, and gives any maximum of the density on a bond between two like atoms of a non-metal or metalloid to those atoms.", "The remaining notes are on the crystal's structure and ground state.", "The gap in r²SCAN is typically 20 to 30% too narrow, by our tests."], "values": {"mean_charges_e": {"Rb": 0.8, "La": 2.05, "O": -1.42}, "mean_basin_volumes_Å3": {"Rb": 25.4, "La": 19.5, "O": 17.1}}, "structure": {"cell": {"a": 3.732, "c": 13.098}, "sites": [["Rb", "2c", "1/3", "2/3", 0.25], ["La", "2a", 0, 0, 0], ["O", "4f", "1/3", "2/3", 0.5913]], "relaxed_in": "r²SCAN", "starting_structure": "a calculated one from the Alexandria database"}, "ground_state": {"method": "r²SCAN", "program": "our DFT code", "energy_above_hull_meV_per_atom": 0, "magnetic_order": "none"}, "run_times": {"this_property": ["Our DFT code, r²SCAN single point with Bader charges (8 atoms, 300 k-points): 11 s on 4 vCPUs (Intel Xeon)."]}}